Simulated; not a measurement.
{"formula": "Sc2SeS", "space_group": "R3m", "property": "surface energy and work function", "of": {"face": "(1 0 -1 1)", "terminations": ["Sc, with S at 1.27 Å beneath it as cut", "Sc, with Se at 0.75 Å beneath it as cut"]}, "method": {"name": "r²SCAN on a slab", "program": "dft", "known_error": "In our r²SCAN tests, work functions were 0.2 eV too low on average and up to 0.7 (37 faces of 16 crystals), and five elements' mean surface energies within 21% of measurement; compounds' are untested."}, "notes": ["The surface stress is rough: in our test on one face of a metal, it went from 0.8 to 1.9 N/m with the mesh and the thickness.", "The slab's two sides differ, so its energy and stress are their means, and any pair of numbers is in the order of the terminations.", "The slab is bare and stoichiometric. A learned potential (PET-OMat) chose its cut and starting positions, from which r²SCAN relaxed it, with its middle held. A reconstruction may have been missed, and no other thickness was tried."], "caution": "The crystal's structure or ground state is in some doubt; see the notes after the results.", "values": {"mean_surface_energy_J_per_m2": 1.29, "work_function_eV": [3.25, 2.63], "mean_tensile_surface_stress_averaged_over_directions_N_per_m": -0.1, "outer_atoms_move_out_from_slab_middle_A": [{"Sc": -0.24}, {"Sc": -0.48}]}, "structure": {"cell": {"a": 3.685, "c": 19.399}, "sites": [["Sc", "3a", 0, 0, 0], ["Sc", "3a", 0, 0, 0.1853], ["Se", "3a", 0, 0, 0.4241], ["S", "3a", 0, 0, 0.5951]], "relaxed_in": "r²SCAN", "starting_structure": "a calculated one from the Alexandria database", "slab": {"atoms": 20, "thickness_A": 15.7, "surface_cell": {"a": 3.69, "b": 6.81, "gamma": 105.7}}}, "ground_state": {"method": "r²SCAN", "program": "dft", "energy_above_hull_meV_per_atom": 39, "magnetic_order": "none"}, "notes_on_the_results": {"notes": ["The cut breaks 29.0 Sc–Sc (3.57 to 3.69 Å), 12.4 Sc–Se (2.76 to 2.81 Å) and 8.3 Sc–S (2.54 to 2.59 Å) bonds per nm², for the two new faces together.", "Another cut of this face gives 1.06 J/m², as the mean of its two sides.", "The remaining notes are on the crystal's structure and ground state.", "The crystal lies 39 meV per atom above another structure of this formula, one built by analogy with a form of Sc₂CSe, in space group P6_3/mmc."]}, "run_times": {"this_property": ["The learned potential PET-OMat, first guess at the structure, which DFT may not use (4 atoms): 7 s on 4 vCPUs (Intel Xeon).", "The learned potential PET-OMat, screening and relaxations of candidate slabs, 4 runs (at most 112 atoms): from 27 s (1 face) to 56 s (12 faces) on 16 vCPUs, summing to 2.6 min.", "r²SCAN relaxation in a fixed cell, 4 runs (60 k-points, cell with vacuum): from 25 s (16 atoms, 5 steps) to 69 s (20 atoms, 5 steps) on 16 vCPUs (AMD EPYC), summing to 3.3 min.", "r²SCAN relaxation in a fixed cell (8 atoms, 100 k-points, cell with vacuum, 5 steps): 16 s on 4 vCPUs (AMD EPYC).", "r²SCAN single point, 5 runs: from 26 s (16 atoms, 135 k-points, cell with vacuum) to 70 s (20 atoms, 120 k-points, cell with vacuum) on 16 vCPUs (AMD EPYC), summing to 3.8 min.", "r²SCAN single point, 4 runs: from 28 s (8 atoms, 225 k-points, cell with vacuum) to 93 s (4 atoms, 2,520 k-points) on 4 vCPUs, summing to 3.8 min.", "Together these used 2.9 vCPU-hours.", "These runs were for 5 cuts of its faces together."]}}